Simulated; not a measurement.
{"formula": "FeSb2O4", "space_group": "P4_2/mbc", "property": "orbital make-up of the electronic states", "method": {"name": "r²SCAN+U (U = 2.5 eV on Fe), with Löwdin's projections of the states", "program": "our DFT code", "known_error": "In our tests on eleven compounds of Cr to Ni, VASP's U, which acts on other orbitals than our DFT code's, gave the d states 1 to 9 points more of the valence edge, in one made the lowest empty state another band's, and moved the d states' centre up by up to 0.4 eV and the anion's p down by up to 0.6 in the five where those were compared, while another choice of orbitals often changes a share by 10 to 60% of itself."}, "notes": ["Our DFT code projects the states on free atoms' orbitals, made orthogonal by Löwdin's method, and our own script averages over energy, so counts and shares are approximate.", "A shell's centre is the mean energy of the middle 80% of its filled states, over all its element's atoms, and its marks are the means around their 10% and 90% points. Its count includes its share of the bonds, so a formally empty shell has one too.", "What a shell has below the lowest energy that is counted, as in the 2s bands of N, O and F, is left out, so its count can be short.", "Energies are from the valence-band top, and states are counted down to −12 eV, or −17 for Sb 5s. A shell may have gaps between its marks, so its centre is a mean and needn't be a level. Weight in a distant band can pull a mark far out, and the centre too.", "The U lowers the filled states of the shell that it acts on and raises the empty ones, so these figures depend on its size.", "The shares of the highest filled and the lowest empty state are means over any states that are degenerate with them. Those within 0.3 eV can differ, since a flatter band nearby can outweigh that state.", "The rest of the states lies in shells that aren't named, such as most elements' outer s, or in no orbital, as between the atoms. Most metals' empty p shells aren't projected on, so their neighbours' counts and shares take in part of that weight.", "These states are calculated without spin–orbit coupling, which would split Sb 5p.", "The remaining notes are on the crystal's structure and ground state.", "In our tests on oxides, the gap in r²SCAN with a U missed measured ones by 0.5 eV on average, and was about as often too wide as too narrow.", "r²SCAN+U can choose the wrong magnetic order, or give one to a crystal that really has none."], "caution": "The crystal's structure or ground state is in some doubt; see the notes after the results.", "structure": {"cell": {"a": 8.694, "c": 5.916}, "sites": [["Fe", "4d", 0, 0.5, 0.25], ["Sb", "8h", 0.1661, 0.1768, 0], ["O", "8g", 0.1793, 0.6793, 0.25], ["O", "8h", 0.1398, 0.3987, 0]], "relaxed_in": "r²SCAN+U (U = 2.5 eV on Fe)", "starting_structure": "a measured one from the Crystallography Open Database"}, "values": {"filled_shells": {"Fe 3d": {"electrons_per_atom": 6.2, "centre_eV": -3.28, "lower_mark_eV": -5.9, "upper_mark_eV": -0.2}, "Sb 5s": {"electrons_per_atom": 1.5, "centre_eV": -7.51, "lower_mark_eV": -10.6, "upper_mark_eV": -2.1}, "Sb 5p": {"electrons_per_atom": 1.6, "centre_eV": -4.77, "lower_mark_eV": -6.9, "upper_mark_eV": -2.0}, "O 2p": {"electrons_per_atom": 5.1, "centre_eV": -4.48, "lower_mark_eV": -7.7, "upper_mark_eV": -2.1}}, "shares_within_0.3_eV_of_the_valence_band_top_percent": {"Fe 3d": 89, "O 2p": 7, "Sb 5p": 3, "the rest": 1}, "shares_within_0.3_eV_of_the_conduction_band_bottom_percent": {"Sb 5p": 65, "O 2p": 16, "Fe 3d": 2, "Sb 5s": 1, "the rest": 16}, "shares_of_the_highest_filled_state_percent": {"Fe 3d": 88, "O 2p": 9, "Sb 5p": 2, "the rest": 1}, "shares_of_the_lowest_empty_state_percent": {"Sb 5p": 60, "O 2p": 17, "Fe 3d": 6, "the rest": 18}}, "ground_state": {"method": "r²SCAN+U", "program": "our DFT code", "energy_above_hull_meV_per_atom": 0, "magnetic_order": "antiferromagnetic"}, "notes_on_the_results": {"notes": ["The remaining notes are on the crystal's structure and ground state.", "The electrons with a U may settle in several states, and this is the lowest that a search found in this cell."]}, "run_times": {"this_property": ["Our DFT code, r²SCAN+U single point with density of states (28 atoms, 45 k-points, 490-point k-mesh for the density of states, spin-polarised): 2.2 min on 16 vCPUs (AMD EPYC)."]}}